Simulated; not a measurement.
{"formula": "WMo2Se2S4", "space_group": "P3m1", "property": "point defect", "of": {"defect": "Se vacancy", "site": ["Se", "1a", 0, 0, 0.5864]}, "method": {"name": "DD-RSH-CAM supercell at one k-point, with the atoms held where r²SCAN+rVV10 left them after a search in PBEsol, and corrected for its size", "program": "VASP 6.6.1, with our DFT code for the band gap and the permittivities, and pydefect 0.10.1 for the correction", "known_error": "Seven anion vacancies' levels were 0.2 eV from measured ones on average."}, "notes": ["Charges from +2 to −2 were calculated, in a supercell of 81 atoms whose images lie 9.6 Å apart. There, at one mean-value k-point, away from Γ, VASP relaxed ten defect structures with PBEsol, and then, with r²SCAN+rVV10, the best at each charge that the defect held. A relaxation stops, often at its first step in the second functional, once it is predicted to gain under 4 meV more in the first or 8 meV in the second, and that gain is counted. One that runs out of steps may have up to 50 meV left. The size correction (after Kumagai and Oba) uses a static permittivity taken as 5.2 to 14.5 by axis. In our DFT code's perturbation theory with r²SCAN a polar vibration is too near zero in frequency to fix the permittivity, and that vibration is taken as real and very soft. Of two sites it is on the one that is lowest at a charge of +2, by 0.01 eV in PBEsol. Its other charges were started only there, and on another site its levels may differ."], "caution": "Some of these results are doubtful; see the notes after them.", "values": {"stable_charges": null, "transition_levels": null}, "structure": {"cell": {"a": 3.212, "c": 19.619}, "sites": [["W", "1a", 0, 0, 0], ["Mo", "1a", 0, 0, 0.3461], ["Mo", "1b", "1/3", "2/3", 0.6725], ["Se", "1a", 0, 0, 0.5864], ["Se", "1a", 0, 0, 0.7587], ["S", "1b", "1/3", "2/3", 0.0789], ["S", "1b", "1/3", "2/3", 0.2674], ["S", "1b", "1/3", "2/3", 0.4248], ["S", "1b", "1/3", "2/3", 0.921]], "relaxed_in": "r²SCAN+rVV10", "starting_structure": "a calculated one from the Alexandria database"}, "ground_state": {"method": "r²SCAN+rVV10", "program": "our DFT code", "energy_above_hull_meV_per_atom": 20, "magnetic_order": "none"}, "notes_on_the_results": {"notes": ["VASP then ran DD-RSH-CAM on three of the defect's structures and on the perfect cell, with the atoms held. Those are the states that were stable in r²SCAN or might become so, and the hybrid hasn't tested any other charge. The valence-band top is the perfect cell's highest level, moved by r²SCAN's step from its k-point to the true top, and the gap of 1.2 eV is DD-RSH-CAM's by our DFT code. These values leave out spin–orbit coupling, which narrows the ground state's gap by 0.02 eV. DD-RSH-CAM's share of exact exchange falls from 100% at short range to 9% at long range, which is the inverse of the crystal's electronic permittivity, and is half way between at 0.4 Å. Where a band edge is made of d levels whose shell isn't full, DD-RSH-CAM's gap can be far too wide: by 1 to 3 eV in the monoxides from MnO to NiO (Liu et al., 2020, J. Phys.: Condens. Matter 32, 015502). In our tests it is 0.7 eV too wide in TiO₂, whose shell is empty, and in LiCoO₂, whose cobalt has no moment, it is 6.5 eV where HSE06 gives 4.2.", "Its levels in DD-RSH-CAM aren't settled, since not every run finished soundly.", "Counting from the valence-band top, the study from r²SCAN+rVV10's energies, in HSE06's gap of 1.1 eV, has no level in the gap.", "These further numbers aren't settled. By DD-RSH-CAM's own states, at 0 and −1, the charge is 0 throughout the gap.", "The remaining notes are on the crystal's structure and ground state.", "At its size, the gap in r²SCAN+rVV10 is typically 20 to 40% too narrow, by our tests, and can be under half the real one."]}, "run_times": {"this_property": ["Our DFT code, r²SCAN DFPT permittivity and Born charges with their ground state (9 atoms, 200 k-points, further k-points of its own for the field's response): 27 s on 16 vCPUs (AMD EPYC).", "Our DFT code, RPA@r²SCAN dielectric matrix at one q-point with its ground state (9 atoms, 9 k-points, 731 empty bands, 150 eV screening cutoff): 21 s on 16 vCPUs (AMD EPYC).", "Our DFT code, DD-RSH-CAM single point, 2 runs (9 atoms, 144 k-points): 51 to 84 s each on 16 vCPUs (AMD EPYC).", "Our DFT code, DD-RSH-CAM's screened stand-in single point with band energies (9 atoms, 144 k-points, bands at 4 k-points): 2.1 min on 16 vCPUs (AMD EPYC).", "Our DFT code, r²SCAN single point, 2 runs (9 atoms): 10 s (98 k-points) and 17 s (288 k-points) on 4 vCPUs (AMD EPYC).", "Our DFT code, r²SCAN single point with band energies (9 atoms, 200 k-points, bands at 122 k-points): 13 s on 16 vCPUs (AMD EPYC).", "Our DFT code, r²SCAN single point with band energies, 2 runs (9 atoms, 200 k-points): 15 s (bands at 9 k-points) and 26 s (bands at 50 k-points) on 4 vCPUs (AMD EPYC).", "Our DFT code, HSE06 single point with band energies (9 atoms, 144 k-points, bands at 4 k-points): 2.1 min on 16 vCPUs (AMD EPYC).", "Our DFT code, HSE06 single point (9 atoms, 144 k-points): 59 s on 16 vCPUs (Intel Xeon).", "Our DFT code, r²SCAN single point with band energies (9 atoms, 144 k-points, bands at 4 k-points): 9 s on 4 vCPUs (AMD EPYC).", "Our DFT code, r²SCAN DFPT Γ-point phonons, permittivity and Born charges with their ground state (9 atoms, 200 k-points, further k-points of its own for the field's response): 36 s on 16 vCPUs (AMD EPYC).", "pydefect, finite-size charge corrections, 11 runs: 2 to 3 s each on 4 vCPUs, summing to 25 s.", "Its runs, timed or not, include those on the perfect crystal, and the semilocal search for the defect's structures."]}}